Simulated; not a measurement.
{"formula": "SrCa2Pd3Pt6", "space_group": "R-3m", "property": "Bader charges", "method": {"name": "r²SCAN, with Bader's analysis of the density", "program": "our DFT code", "known_error": "In our tests on over 100 crystals, our DFT code's and VASP's mean charges of an element differed by 0.01 e in the median, and by about 0.3 e at most, in perchlorates, where our DFT code's match a calculation with all the electrons."}, "notes": ["Sites are numbered by element in the order of the structure's list, and are given only where an element's atoms differ by 0.05 e or more.", "A Bader charge is not an oxidation state: in a salt it's usually smaller, and in an alloy it also counts how the atoms share the space.", "Our own script averages the atoms' charges, and gives any maximum of the density on a bond between two like atoms of a non-metal or metalloid to those atoms.", "Electrons between the atoms, as in an electride, count as an atom's unless the density has a maximum there.", "The values leave out spin–orbit coupling."], "structure": {"cell": {"a": 5.395, "c": 26.495}, "sites": [["Sr", "3a", 0, 0, 0], ["Ca", "6c", 0, 0, 0.141], ["Pd", "3b", 0, 0, 0.5], ["Pd", "6c", 0, 0, 0.3323], ["Pt", "18h", 0.1653, 0.8347, 0.2482]], "relaxed_in": "r²SCAN", "starting_structure": "a calculated one from the Open Quantum Materials Database"}, "values": {"mean_charges_e": {"Sr": 1.45, "Ca": 1.42, "Pd": -0.22, "Pt": -0.61}, "charges_of_unlike_sites_e": {"Pd1": -0.32, "Pd2": -0.17}, "mean_basin_volumes_Å3": {"Sr": 17.2, "Ca": 12.8, "Pd": 17.6, "Pt": 21.1}}, "ground_state": {"method": "r²SCAN", "program": "our DFT code", "energy_above_hull_meV_per_atom": 5, "magnetic_order": "none"}, "run_times": {"this_property": ["Our DFT code, r²SCAN single point with Bader charges (12 atoms, 500 k-points): 41 s on 4 vCPUs (AMD EPYC)."]}}